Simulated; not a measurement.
{"formula": "K2[B(OH)3](C2O4)", "space_group": "Pnma", "property": "electric field gradients and quadrupole couplings", "method": {"name": "r²SCAN+rVV10", "program": "dft", "known_error": "In our tests on 74 crystals, 83 quadrupole couplings of various elements lay typically 10% from the measured ones, and within 25% four times in five, though small ones can be far off."}, "notes": ["The gradients are for atoms at rest. Vzz is the tensor's principal value of largest size. A coupling is the size of eQVzz/h, for the isotope's tabulated quadrupole moment Q (Stone, IAEA, INDC(NDS)-0833, 2021). A site's number counts its element's sites in the structure's order.", "Our tests had no ²H. Where water or a CH₃, NH₃ or NH₄ group turns, a measured coupling is an average, and can be far smaller.", "The remaining notes are on the crystal's structure and ground state.", "The gap in r²SCAN+rVV10 is typically 20 to 30% too narrow, by our tests."], "caution": "Some of these results are doubtful; see the notes after them.", "structure": {"cell": {"a": 13.176, "b": 6.8, "c": 7.829}, "sites": [["K", "8d", 0.1056, 0.0004, 0.1877], ["H", "4c", 0.2618, 0.25, 0.464], ["H", "4c", 0.2771, 0.25, 0.0287], ["H", "4c", 0.4622, 0.25, 0.0828], ["B", "4c", 0.3519, 0.25, 0.2611], ["C", "4c", 0.0898, 0.25, 0.6129], ["C", "4c", 0.1407, 0.25, 0.7946], ["O", "4c", 0.08, 0.25, 0.9177], ["O", "4c", 0.1438, 0.25, 0.4814], ["O", "4c", 0.2363, 0.25, 0.8017], ["O", "4c", 0.2692, 0.25, 0.1535], ["O", "4c", 0.3355, 0.25, 0.4334], ["O", "4c", 0.4505, 0.25, 0.2094], ["O", "4c", 0.494, 0.25, 0.8892]], "relaxed_in": "r²SCAN+rVV10", "starting_structure": "a measured one from the Crystallography Open Database"}, "values": {"sites": {"K": {"Vzz_1e21_V_per_m2": -1.15, "asymmetry": 0.86, "isotope": "39K", "quadrupole_coupling_size_MHz": 1.68, "highest_NQR_line_MHz": 0.94}, "H1": {"Vzz_1e21_V_per_m2": 2.59, "asymmetry": 0.09, "isotope": "2H", "quadrupole_coupling_size_MHz": 0.179, "highest_NQR_line_MHz": 0.139}, "H2": {"Vzz_1e21_V_per_m2": 3.37, "asymmetry": 0.05, "isotope": "2H", "quadrupole_coupling_size_MHz": 0.233, "highest_NQR_line_MHz": 0.178}, "H3": {"Vzz_1e21_V_per_m2": 2.51, "asymmetry": 0.11, "isotope": "2H", "quadrupole_coupling_size_MHz": 0.173, "highest_NQR_line_MHz": 0.135}, "B": {"Vzz_1e21_V_per_m2": 2.53, "asymmetry": 0.21, "Vzz_axis": "along b", "isotope": "11B", "quadrupole_coupling_size_MHz": 2.48, "highest_NQR_line_MHz": 1.25}, "C1": {"Vzz_1e21_V_per_m2": 3.98, "asymmetry": 0.3}, "C2": {"Vzz_1e21_V_per_m2": 3.67, "asymmetry": 0.14}, "O1": {"Vzz_1e21_V_per_m2": -14.1, "asymmetry": 0.31, "isotope": "17O", "quadrupole_coupling_size_MHz": 8.74, "highest_NQR_line_MHz": 2.57}, "O2": {"Vzz_1e21_V_per_m2": -13.0, "asymmetry": 0.45, "isotope": "17O", "quadrupole_coupling_size_MHz": 8.06, "highest_NQR_line_MHz": 2.33}, "O3": {"Vzz_1e21_V_per_m2": -12.9, "asymmetry": 0.49, "isotope": "17O", "quadrupole_coupling_size_MHz": 7.98, "highest_NQR_line_MHz": 2.29}, "O4": {"Vzz_1e21_V_per_m2": 11.5, "asymmetry": 0.24, "isotope": "17O", "quadrupole_coupling_size_MHz": 7.1, "highest_NQR_line_MHz": 2.11}, "O5": {"Vzz_1e21_V_per_m2": 8.96, "asymmetry": 0.27, "isotope": "17O", "quadrupole_coupling_size_MHz": 5.54, "highest_NQR_line_MHz": 1.64}, "O6": {"Vzz_1e21_V_per_m2": 8.82, "asymmetry": 0.23, "isotope": "17O", "quadrupole_coupling_size_MHz": 5.46, "highest_NQR_line_MHz": 1.62}, "O7": {"Vzz_1e21_V_per_m2": -12.3, "asymmetry": 0.56, "isotope": "17O", "quadrupole_coupling_size_MHz": 7.63, "highest_NQR_line_MHz": 2.17}}}, "ground_state": {"method": "r²SCAN+rVV10", "program": "dft", "energy_above_hull_meV_per_atom": 44, "magnetic_order": "none"}, "notes_on_the_results": {"notes": ["By Löwdin's projections, B's p orbital along the axis of Vzz holds 0.55 electrons, and the two across it 0.60 each on average. These counts move charge from anions to cations, so they compare only between sites with like neighbours, and to about 0.03 electron. In our tests an imbalance of under 0.2 electron followed the gradient poorly.", "Where the asymmetry is near 1, Vzz's sign and axis say little."]}, "run_times": {"this_property": ["r²SCAN+rVV10 single point with electric field gradients (60 atoms, 72 k-points): 24 s on 16 vCPUs (AMD EPYC).", "r²SCAN+rVV10 single point (60 atoms, 72 k-points): 37 s on 16 vCPUs (AMD EPYC).", "Together these used 16 vCPU-minutes."]}}